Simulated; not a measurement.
{"formula": "CdS", "space_group": "P6_3mc", "property": "a dopant's or impurity's charge states, levels and formation energy", "of": {"defect": "Re on Cd's site"}, "series": ["Guests on Cd's site in CdS (P6_3mc)", "Re on Cd's site in different crystals"], "results": {"r²SCAN+rVV10": {"method": {"name": "r²SCAN+rVV10 supercell at one k-point, searched from several starting structures in PBEsol, corrected for its size, and set against HSE06's band edges, with the energies of the states that are stable or nearly so from a larger supercell of 96 atoms", "program": "VASP 6.6.1 for the supercells and the alignment of the band edges, and our DFT code for the host's permittivities, gap in HSE06 and competing phases, with our own scripts for the search, the relaxations and the size correction", "known_error": "As it's run here, against 33 measured levels of 4d and 5d metals on a site (21 in Si or Ge), this method was 0.18 eV off on average, or 14% of the gap (35% at worst), and mostly too high, where guessing mid-gap is 26% off. Any that it didn't find in the gap (5) count as at its edge. That passed our mark. The tests of the method as it's run here weren't blind: the calculation, and our rules for which values count, were refined after results on those cases had been seen, though nothing was fitted to them. Formation energies were checked only for 8 interstitial 3d metals in Si, and were 0.43 eV (16%) from measured ones on average, and mostly too low.", "formation_energies": "They are VASP's, all raised by 0.07 eV, which is our DFT code's difference from it on single points at a charge of +1, each with its own elements. That is because VASP's PAW files here are lighter."}, "values": {"host_band_gap_in_HSE06_eV": 2.23, "stable_charges": [3, 2, 1, 0], "transition_levels": [{"charges": "+3/+2", "above_valence_band_eV": 0.48, "below_conduction_band_eV": 1.74}, {"charges": "+2/+1", "above_valence_band_eV": 0.98, "below_conduction_band_eV": 1.25}, {"charges": "+1/0", "above_valence_band_eV": 2.07, "below_conduction_band_eV": 0.16}], "formation_energy_with_fermi_level_at_valence_band_top_eV": {"+4": 1.55, "+3": 0.89, "+2": 1.38, "+1": 2.36, "0": 4.42}, "formation_energy_with_fermi_level_in_mid_gap_eV": 3.47, "growth_for_these_energies": {"chemical_potentials_from_elements_at_0_K_eV": {"Re": 0.0, "Cd": 0.0}}, "unpaired_electrons": {"+3": 2, "+2": 1, "+1": 0, "0": null}, "capture_of_a_carrier": {"charge_before": 2, "captures": "electron", "zero_phonon_line_eV": 1.25, "relaxation_energy_eV": 0.24, "mean_phonon_energy_meV": 28, "huang_rhys_factor": 8.6, "classical_barrier_to_nonradiative_capture_eV": 1.06, "emission_peak_if_radiative_eV": 1.01, "emission_width_at_300_K_eV": 0.27}}, "bader_charges": {"method": "Bader's partition of r²SCAN+rVV10's density in our DFT code, on VASP's structures and spins, in units of e. They are usually much smaller than formal charges.", "by_the_cell's_charge": {"+3": {"guest": 1.41, "atom_that_it_replaces": 0.94, "nearest_neighbours": [{"element": "S", "count": 4, "mean_charge": -0.73, "in_the_perfect_crystal": -0.94}]}, "+2": {"guest": 1.27, "atom_that_it_replaces": 0.94, "nearest_neighbours": [{"element": "S", "count": 4, "mean_charge": -0.79, "in_the_perfect_crystal": -0.94}]}, "+1": {"guest": 1.11, "atom_that_it_replaces": 0.94, "nearest_neighbours": [{"element": "S", "count": 4, "mean_charge": -0.84, "in_the_perfect_crystal": -0.94}]}, "0": {"guest": 0.94, "atom_that_it_replaces": 0.94, "nearest_neighbours": [{"element": "S", "count": 4, "mean_charge": -0.93, "in_the_perfect_crystal": -0.94}]}}}, "second_code": {"method": "Our DFT code repeated the stable states in r²SCAN+rVV10 as single points on VASP's structures and spins, with its own PAW files and its own energies of the elements. It then searched each for a lower electronic state, with the spin free and the atoms held. The structures, the band edges, any change in a larger supercell and any hydrogen-like estimate are taken from the first calculation, so those aren't checked.", "levels_above_valence_band": {"(+3/+2)": {"VASP_eV": 0.48, "dft_eV": 0.53, "difference_as_percent_of_the_gap": 2.1}, "(+2/+1)": {"VASP_eV": 0.98, "dft_eV": 1.03, "difference_as_percent_of_the_gap": 2.3}, "(+1/0)": {"VASP_eV": 2.07, "dft_eV": 2.07, "difference_as_percent_of_the_gap": 0.3}}, "formation_energy_from_the_elements_in_mid_gap": {"VASP_eV": 3.41, "dft_eV": 3.47, "difference_as_percent": 1.9}, "search_by_charge": {"+3": "It found no state more than 0.05 eV lower.", "+2": "It found no state more than 0.05 eV lower.", "+1": "It found no state more than 0.05 eV lower.", "0": "It found no state more than 0.05 eV lower."}}, "g0w0": {"method": "Our DFT code ran G₀W₀ from r²SCAN, without spin–orbit coupling, on the host's own cell, with a k-mesh of 4×4×3, and on the defect's closed shells, with the supercell's 48 sites and one k-point. A closed shell's quasiparticle gives the level with the atoms held, and our own code corrects that for the cell's size, taking its charge as a point. VASP's energy of the relaxation that follows is added where an electron leaves, and subtracted where one arrives. A level that takes several electrons at once is the mean of its steps. These levels weren't converged in the cell's size or checked against measurements, and a d or f level can depend strongly on the functional from which G₀W₀ starts.", "host's_gap_eV": 2.5, "levels": {"(+2/+1)": {"r²SCAN+rVV10's_level_as_percent_of_HSE06's_gap": 44, "G₀W₀'s_level_above_its_valence_band_eV": 1.29, "as_percent_of_its_gap": 52, "steps": [{"from_charge": 1, "to_charge": 2, "G₀W₀'s_level_with_the_atoms_held_eV": 1.05, "r²SCAN+rVV10's_relaxation_energy_eV": 0.28, "change_in_a_larger_supercell_eV": -0.04}]}}}}, "HSE06": {"method": {"name": "HSE06 supercell at one k-point, with the atoms relaxed from where r²SCAN+rVV10 left them after a search in PBEsol, and corrected for its size, with r²SCAN+rVV10's changes of energy in a larger supercell of 96 atoms", "program": "Our DFT code, after the semilocal runs in VASP 6.6.1, with our own scripts for the search, the relaxations and the size correction", "known_error": "As it's run here, against 33 measured levels of 4d and 5d metals on a site (21 in Si or Ge), this method was 0.12 eV off on average, or 10% of the gap (32% at worst), and mostly too high, where guessing mid-gap is 26% off. Any that it didn't find in the gap (6) count as at its edge. That passed our mark. The tests of the method as it's run here weren't blind: the calculation, and our rules for which values count, were refined after results on those cases had been seen, though nothing was fitted to them."}, "values": {"host_band_gap_eV": 2.23, "stable_charges": [3, 2, 1, 0], "transition_levels": [{"charges": "+3/+2", "above_valence_band_eV": 0.43, "below_conduction_band_eV": 1.8}, {"charges": "+2/+1", "above_valence_band_eV": 0.97, "below_conduction_band_eV": 1.26}, {"charges": "+1/0", "above_valence_band_eV": 1.91, "below_conduction_band_eV": 0.32}], "capture_of_a_carrier": {"charge_before": 2, "captures": "electron", "zero_phonon_line_eV": 1.26, "relaxation_energy_eV": 0.29, "mean_phonon_energy_meV": 33, "huang_rhys_factor": 8.8, "classical_barrier_to_nonradiative_capture_eV": 0.83, "emission_peak_if_radiative_eV": 0.97, "emission_width_at_300_K_eV": 0.3}}}, "DD-RSH-CAM": {"method": {"name": "DD-RSH-CAM supercell at one k-point, with the atoms relaxed from where r²SCAN+rVV10 left them after a search in PBEsol, and corrected for its size, with r²SCAN+rVV10's changes of energy in a larger supercell of 96 atoms", "program": "Our DFT code, after the semilocal runs in VASP 6.6.1, with our own scripts for the search, the relaxations and the size correction", "known_error": "As it's run here, against 31 measured levels of 4d and 5d metals on a site (21 in Si or Ge), this method was 0.17 eV off on average, or 13% of the gap (32% at worst), and mostly too high, where guessing mid-gap is 25% off. Any that it didn't find in the gap (6) count as at its edge. That passed our mark. It gave no value for 2 more. The tests of the method as it's run here weren't blind: the calculation, and our rules for which values count, were refined after results on those cases had been seen, though nothing was fitted to them."}, "values": {"host_band_gap_eV": 2.81, "stable_charges": [3, 2, 1, 0], "transition_levels": [{"charges": "+3/+2", "above_valence_band_eV": 0.71, "below_conduction_band_eV": 2.1}, {"charges": "+2/+1", "above_valence_band_eV": 1.25, "below_conduction_band_eV": 1.56}, {"charges": "+1/0", "above_valence_band_eV": 1.91, "below_conduction_band_eV": 0.9}], "capture_of_a_carrier": {"charge_before": 2, "captures": "electron", "zero_phonon_line_eV": 1.56, "relaxation_energy_eV": 0.32, "mean_phonon_energy_meV": 36, "huang_rhys_factor": 9.0, "classical_barrier_to_nonradiative_capture_eV": 1.21, "emission_peak_if_radiative_eV": 1.24, "emission_width_at_300_K_eV": 0.32}}}}, "agreement": "The functionals r²SCAN+rVV10, HSE06 and DD-RSH-CAM agree that this defect can turn positive (a donor level), and that it is stable at a charge of +3, +2, +1 and 0. A level counts here however deep it is, and needn't dope the crystal. Of the levels that can be compared, (+1/0) differs most: r²SCAN+rVV10, HSE06 and DD-RSH-CAM put it 93%, 86% and 68% of the way up their gaps, and differ by 25% of the gap. These results aren't independent: the hybrids start from r²SCAN+rVV10's structures and spins, or from each other's, and try no other charge, and r²SCAN+rVV10 takes HSE06's band edges.", "formation_energy_from_the_elements_in_mid_gap": {"about": "The guest comes from its element at 0 K, and any atom that it replaces returns to its own, so no compound limits their chemical potentials. The Fermi level is in the middle of HSE06's gap, and each method has its own lowest charge there. The elements have r²SCAN's structures and magnetic orders in each method, but for weak moments and moves worth under 0.05 eV, and any change that r²SCAN found in a larger supercell is added in each. Unless it's noted otherwise, the r²SCAN and rev-vdW-DF2 values are VASP's, shifted by our DFT code's difference from it on single points in r²SCAN. The HSE06 value comes from the same code and supercells as its levels, with no dispersion forces. The rev-vdW-DF2 value comes from single points in VASP on r²SCAN's structures and spins, at each charge within 0.5 eV of the lowest in r²SCAN. HSE06's and rev-vdW-DF2's formation energies haven't been checked against measurements. HSE06's value rests on elemental Re, and a hybrid is poorly suited to a metal with partly filled d bands.", "r²SCAN+rVV10": {"program": "VASP, shifted towards our DFT code", "charge": 1, "energy_eV": 3.47}, "HSE06": {"program": "our DFT code", "charge": 1, "energy_eV": 3.2, "by_charge_with_fermi_level_at_valence_band_top_eV": {"+3": 0.69, "+2": 1.12, "+1": 2.08, "0": 3.99}}, "rev-vdW-DF2": {"program": "VASP, shifted towards our DFT code", "charge": 1, "energy_eV": 3.37}, "agreement": {"on_the_sign": "they agree", "spread_eV": 0.27, "spread_as_percent_of_the_mean_size": 8}}, "explaining_quantities": {"about": "These are for the first supercell, and the charges that came out stable, except those whose energy is only an estimate. Each functional relaxes from the last one's structure, and stops once it's predicted to gain under 8 meV more (16 in r²SCAN, after its first step), so distances may be a few hundredths of an Å off its own minimum, or still the last one's. One k-point can split bonds that should be equal, by as much as 6% for a soft centre in a narrow gap, and so a splitting of that size doesn't show a real distortion. A guest's move off its site may be false too. Orbitals are Kohn–Sham ones at the supercell's one k-point, which misses the band edges, and count from that functional's own valence-band top with no correction for the cell's charge, so they aren't transition levels. The nearest atoms needn't all be bonded.", "host_band_edges_on_r²SCAN+rVV10's_structure_with_the_mean_potentials_aligned": {"r²SCAN+rVV10": {"valence_band_top_eV": 0.0, "conduction_band_bottom_eV": 1.6}, "HSE06": {"valence_band_top_eV": -0.38, "conduction_band_bottom_eV": 1.85}}, "host_static_permittivity_in_r²SCAN_principal_values": [8.5, 8.5, 9.1], "r²SCAN+rVV10": {"moments_and_shares": "within VASP's atomic spheres", "nearest_atoms_of_the_replaced_atom_Å": {"S": [2.53, 2.53, 2.53, 2.54]}, "by_charge": {"+3": {"nearest_atoms_Å": {"S": [2.25, 2.25, 2.25, 2.25]}, "guest_off_its_site_Å": 0.02, "largest_move_of_a_host_atom_Å": 0.3, "the_cell's_moment_μB": 2, "moment_on_the_guest_μB": 1.34, "highest_filled_orbital": {"eV": -0.12, "percent_on_the_guest": 45}, "lowest_empty_orbital": {"eV": 0.96, "percent_on_the_guest": 69}}, "+2": {"nearest_atoms_Å": {"S": [2.27, 2.27, 2.28, 2.28]}, "guest_off_its_site_Å": 0.01, "largest_move_of_a_host_atom_Å": 0.27, "the_cell's_moment_μB": 1, "moment_on_the_guest_μB": 0.71, "highest_filled_orbital": {"eV": 0.82, "percent_on_the_guest": 69}, "lowest_empty_orbital": {"eV": 1.17, "percent_on_the_guest": 72}}, "+1": {"nearest_atoms_Å": {"S": [2.3, 2.3, 2.3, 2.32]}, "guest_off_its_site_Å": 0.03, "largest_move_of_a_host_atom_Å": 0.24, "the_cell's_moment_μB": 0, "highest_filled_orbital": {"eV": 1.09, "percent_on_the_guest": 72}, "lowest_empty_orbital": {"eV": 2.06, "percent_on_the_guest": 48}}, "0": {"is_settled": false, "nearest_atoms_Å": {"S": [2.44, 2.45, 2.45, 2.45]}, "guest_off_its_site_Å": 0.04, "largest_move_of_a_host_atom_Å": 0.11, "the_cell's_moment_μB": 5, "moment_on_the_guest_μB": 3.63, "highest_filled_orbital": {"eV": 1.33, "percent_on_the_guest": 66}, "lowest_empty_orbital": {"eV": 2.46, "percent_on_the_guest": 11}}}}, "HSE06": {"moments_and_shares": "Hirshfeld's and Voronoi's, in our DFT code", "nearest_atoms_of_the_replaced_atom_Å": {"S": [2.53, 2.53, 2.53, 2.54]}, "by_charge": {"+3": {"nearest_atoms_Å": {"S": [2.23, 2.23, 2.23, 2.24]}, "guest_off_its_site_Å": 0.02, "largest_move_of_a_host_atom_Å": 0.32, "the_cell's_moment_μB": 2, "moment_on_the_guest_μB": 1.24, "highest_filled_orbital": {"eV": -0.1, "percent_on_the_guest": 28}, "lowest_empty_orbital": {"eV": 1.7, "percent_on_the_guest": 49}}, "+2": {"nearest_atoms_Å": {"S": [2.25, 2.26, 2.26, 2.27]}, "guest_off_its_site_Å": 0.03, "largest_move_of_a_host_atom_Å": 0.29, "the_cell's_moment_μB": 1, "moment_on_the_guest_μB": 0.67, "highest_filled_orbital": {"eV": 0.75, "percent_on_the_guest": 48}, "lowest_empty_orbital": {"eV": 1.95, "percent_on_the_guest": 52}}, "+1": {"no_atom_moved_in_this_functional": true, "nearest_atoms_Å": {"S": [2.3, 2.3, 2.3, 2.32]}, "guest_off_its_site_Å": 0.03, "largest_move_of_a_host_atom_Å": 0.24, "the_cell's_moment_μB": 0, "highest_filled_orbital": {"eV": 1.02, "percent_on_the_guest": 53}, "lowest_empty_orbital": {"eV": 2.78, "percent_on_the_guest": 26}}, "0": {"nearest_atoms_Å": {"S": [2.46, 2.47, 2.47, 2.47]}, "guest_off_its_site_Å": 0.04, "largest_move_of_a_host_atom_Å": 0.08, "the_cell's_moment_μB": 5, "moment_on_the_guest_μB": 3.82, "highest_filled_orbital": {"eV": 1.24, "percent_on_the_guest": 48}, "lowest_empty_orbital": {"eV": 3.13, "percent_on_the_guest": 4}}}}, "DD-RSH-CAM": {"moments_and_shares": "Hirshfeld's and Voronoi's, in our DFT code", "nearest_atoms_of_the_replaced_atom_Å": {"S": [2.53, 2.53, 2.53, 2.54]}, "by_charge": {"+3": {"nearest_atoms_Å": {"S": [2.22, 2.22, 2.23, 2.23]}, "guest_off_its_site_Å": 0.02, "largest_move_of_a_host_atom_Å": 0.33, "the_cell's_moment_μB": 2, "moment_on_the_guest_μB": 1.32, "highest_filled_orbital": {"eV": -0.25, "percent_on_the_guest": 18}, "lowest_empty_orbital": {"eV": 2.39, "percent_on_the_guest": 49}}, "+2": {"nearest_atoms_Å": {"S": [2.25, 2.25, 2.25, 2.27]}, "guest_off_its_site_Å": 0.02, "largest_move_of_a_host_atom_Å": 0.29, "the_cell's_moment_μB": 1, "moment_on_the_guest_μB": 0.71, "highest_filled_orbital": {"eV": 0.66, "percent_on_the_guest": 46}, "lowest_empty_orbital": {"eV": 2.65, "percent_on_the_guest": 52}}, "+1": {"no_atom_moved_in_this_functional": true, "nearest_atoms_Å": {"S": [2.3, 2.3, 2.3, 2.32]}, "guest_off_its_site_Å": 0.03, "largest_move_of_a_host_atom_Å": 0.24, "the_cell's_moment_μB": 0, "highest_filled_orbital": {"eV": 0.9, "percent_on_the_guest": 50}, "lowest_empty_orbital": {"eV": 3.44, "percent_on_the_guest": 22}}, "0": {"nearest_atoms_Å": {"S": [2.48, 2.49, 2.49, 2.49]}, "guest_off_its_site_Å": 0.04, "largest_move_of_a_host_atom_Å": 0.06, "the_cell's_moment_μB": 5, "moment_on_the_guest_μB": 3.97, "highest_filled_orbital": {"eV": 1.07, "percent_on_the_guest": 44}, "lowest_empty_orbital": {"eV": 3.77, "percent_on_the_guest": 3}}}}}, "structure": {"host": {"relaxed_in": "r²SCAN+rVV10", "relaxed_by": "our DFT code", "cell": {"a": 4.144, "c": 6.736}, "sites": [["Cd", "2b", "1/3", "2/3", 0], ["S", "2b", "1/3", "2/3", 0.3768]], "starting_structure": "a measured one from the Crystallography Open Database"}, "defect_in_r²SCAN+rVV10": {"supercell_vectors_Å": [[8.287, 0.0, -6.736], [-4.144, 7.177, -6.736], [4.144, 7.177, 6.736]], "the_16_nearest_atoms_from_the_guest_by_charge_Å": {"+3": [["S", 0.02, 2.12, -0.73], ["S", 1.84, -1.06, -0.72], ["S", -1.85, -1.06, -0.73], ["S", 0.02, 0.0, 2.25], ["Cd", -2.13, -1.25, 3.38], ["Cd", -2.05, -1.18, -3.47], ["Cd", -0.01, 2.49, 3.38], ["Cd", 0.03, 2.37, -3.47], ["Cd", 2.07, -1.19, -3.47], ["Cd", 2.19, -1.23, 3.38], ["Cd", -4.21, 0.06, 0.08], ["Cd", -2.17, 3.63, 0.02], ["Cd", -2.06, -3.7, 0.02], ["Cd", 2.18, 3.63, 0.08], ["Cd", 2.06, -3.7, 0.08], ["S", 0.01, 0.0, -4.24]], "+2": [["S", 1.85, -1.1, -0.71], ["S", -0.02, 2.15, -0.74], ["S", -1.87, -1.05, -0.75], ["S", -0.01, 0.01, 2.28], ["Cd", -2.05, -1.18, -3.4], ["Cd", -2.09, -1.23, 3.36], ["Cd", 2.05, -1.18, -3.41], ["Cd", 0.02, 2.37, -3.4], ["Cd", -0.01, 2.45, 3.36], ["Cd", 2.13, -1.2, 3.36], ["Cd", 4.17, 0.04, 0.0], ["Cd", 2.12, 3.59, 0.06], ["Cd", 2.03, -3.65, 0.08], ["Cd", -4.18, 0.03, 0.08], ["Cd", -2.14, 3.6, 0.01], ["Cd", -2.07, -3.64, 0.01]], "+1": [["S", 0.01, 2.18, -0.73], ["S", 1.88, -1.1, -0.72], ["S", -1.89, -1.09, -0.74], ["S", 0.01, 0.01, 2.32], ["Cd", -2.03, -1.17, -3.36], ["Cd", 0.03, 2.36, -3.34], ["Cd", 2.06, -1.18, -3.34], ["Cd", -2.05, -1.19, 3.36], ["Cd", 2.09, -1.18, 3.36], ["Cd", -4.12, 0.01, 0.06], ["Cd", 0.01, 2.41, 3.36], ["Cd", 2.1, 3.56, 0.07], ["Cd", -2.09, 3.57, 0.0], ["Cd", -2.05, -3.6, 0.01], ["Cd", 4.14, 0.01, 0.01], ["Cd", 2.05, -3.6, 0.08]], "0, not settled": [["S", 0.02, 0.01, 2.44], ["S", -2.0, -1.15, -0.83], ["S", 2.01, -1.13, -0.83], ["S", 0.02, 2.3, -0.85], ["Cd", -2.04, -1.19, 3.34], ["Cd", 0.02, 2.39, 3.34], ["Cd", 2.09, -1.16, 3.34], ["Cd", 2.08, -3.55, -0.03], ["Cd", -2.04, 3.58, -0.05], ["Cd", -2.05, -1.18, -3.38], ["Cd", -4.13, 0.0, -0.02], ["Cd", -2.06, -3.58, -0.04], ["Cd", 2.07, 3.58, -0.02], ["Cd", 4.15, 0.01, -0.04], ["Cd", 2.09, -1.17, -3.39], ["Cd", 0.03, 2.41, -3.4]]}}}, "notes": {"on all the methods": ["Charges from +5 to −1 were calculated, in a supercell of 48 atoms whose images lie 10.7 Å apart. There, at one mean-value k-point, away from Γ, VASP relaxed 46 defect structures with PBEsol, and then, with r²SCAN+rVV10, the best at each charge that the defect held. A relaxation stops, often at its first step in the second functional, once it is predicted to gain under 4 meV more in the first or 8 meV in the second (16 after its first step), and that gain is counted. One that runs out of steps may have up to 50 meV left. The size correction (after Kumagai and Oba) uses a static permittivity of 8.5 to 9.1 by axis. Of the structures in PBEsol, 16 began from random distortions, at charges of +3, +2, +1 and 0. Where PBEsol left other forms near the best there, the lowest few were relaxed in r²SCAN+rVV10 too. That stage found no clearly lower state that is counted.", "Only the nearest neighbours are listed, so longer bonds may be left out.", "Every value leaves out spin–orbit coupling, which in r²SCAN+rVV10 hardly changes the host's gap. It is strong in the 5d shell of Re, so any level or spin that involves that shell is less sure.", "The host was relaxed with its symmetry kept. On a coarser k-mesh that both codes took, VASP's gap with the supercell's PAW files differs from our DFT code's in HSE06 by −0.007 eV (−0.3%), and in DD-RSH-CAM by +0.011 eV (+0.4%).", "DD-RSH-CAM's share of exact exchange comes from the electronic permittivity in r²SCAN, and wasn't made self-consistent. Fitted to the screening in the random-phase approximation on r²SCAN's bands, its inverse range is 1.25 Å⁻¹.", "The search can still miss a lower structure. In 91 settled defects of a random sample, twelve further random starting structures at each charge that they held lowered the least energy at some Fermi level by over 0.1 eV in 11, in r²SCAN's first supercell. The median of those falls was 0.4 eV (17% of the gap), and the largest 1.9 eV. Counting unstable charges too, 27 of 424 states fell by over 0.1 eV. This record's values include no such further random structures.", "To scale any error here, 0.1 eV is 4.5% of this crystal's gap in HSE06. The tests and other runs of ours that the methods' notes cite mostly used earlier builds of the programs."], "on r²SCAN+rVV10": ["Aligned by the mean electrostatic potential, HSE06's valence-band top lies 0.38 eV below r²SCAN+rVV10's, and its conduction-band bottom 0.26 eV above r²SCAN+rVV10's, whose gap is 1.60 eV with the supercell's settings. Unless it is said below, a deep level stays put while those edges move, so its depth changes by that edge's shift.", "With r²SCAN+rVV10, VASP also relaxed the states that are stable or nearly so in a larger supercell, of 96 atoms whose images lie 13.5 Å apart, and corrected them likewise. That changed their energies by +0.04 eV at +3, +0.04 eV at +2, 0.00 eV at +1 and −0.01 eV at 0. The results include those changes, while the structures and the relaxation that follows a capture are the first cell's. Any other charge takes the change of the nearest one that was repeated. Counting from the valence-band top, the first cell alone gave (+3/+2) at 0.49 eV; (+2/+1) at 1.02 eV; (+1/0) at 2.08 eV.", "At a charge of +3, with two unpaired electrons and 80% of the atoms' spin on one Re, it has 4 S at 2.25 Å, where Cd had 4 S at 2.53 Å. At a charge of +2, with one unpaired electron and 83% of the atoms' spin on one Re, it has 4 S at 2.27 Å, where Cd had 4 S at 2.53 Å. At a charge of +1, it has 4 S at 2.30 Å, where Cd had 4 S at 2.53 Å. At a charge of 0, with five unpaired electrons and 90% of the atoms' spin on one Re, it has 4 S at 2.45 Å, where Cd had 4 S at 2.53 Å.", "At a charge of +2 the defect can capture an electron from the conduction-band bottom, which frees 1.25 eV. The atoms then move, by 1.9 amu^½ Å in mass-weighted distance, and give 0.24 eV to phonons, so the emission peaks at 1.01 eV. Of that relaxation, 0.11 eV is the correction for the cell's size, mostly for the ions' polarisation beyond it. The motion and its forces are only those within the cell. By the forces that set off that motion, the phonons' mean energy is 28 meV, and so the Huang–Rhys factor is 8.6. That makes the band 0.19 eV wide at half its height in the cold, and 0.27 eV at 300 K. The two states' parabolas cross 1.1 eV up, which is the classical barrier to capture without light. Any error in HSE06's gap passes into these energies. Stiff modes rule the phonons' mean energy, so the Huang–Rhys factor is a lower bound. This isn't the light of a transition within Re's own d or f shells, which wasn't calculated. In our tests of an earlier version of this method in GaN, emission peaks were 0.15 to 0.9 eV too low, or 4 to 26% of its gap.", "Where Re has a partly filled d or f shell, its levels are less sure, since r²SCAN misplaces such a shell. The spin isn't settled, since in the first supercell, with one unpaired electron the charge of 0 lies only about 0.12 eV higher than with five.", "With the Fermi level at the valence-band top, the formation energy is 2.50 eV at a charge of +5 and 7.72 eV at −1. By these runs those charges are never stable, and in a larger cell the defect may not keep them.", "The size correction reaches 2.9 eV in the first supercell, so the energy at a charge of +4 and +3 is less sure.", "The formation energies count from the elements at 0 K, and not from a real growth, since a compound that limits that is held out so that predictions can be checked on it. So they don't tell how readily the defect forms, and may be below zero."], "on HSE06": ["Our DFT code then relaxed the perfect cell and eleven of the defect's structures in HSE06, on the same lattice but without dispersion forces. The perfect cell's atoms hardly moved. The valence-band top and the gap of 2.23 eV are HSE06's by our DFT code for the crystal's own cell, whose atoms were relaxed likewise, but on a k-mesh and with its symmetry kept. That hardly changed the gap.", "At each structure's end our DFT code searched for a lower electronic state, with the net spin free. The atoms were held in that search, so it can miss a state that is lower only once they have moved. For the states that count it found none more than 0.03 eV lower.", "With r²SCAN+rVV10, VASP also relaxed the states that are stable or nearly so in a larger supercell, of 96 atoms whose images lie 13.5 Å apart, and corrected them likewise. That changed their energies by +0.04 eV at +3, +0.04 eV at +2, 0.00 eV at +1 and −0.01 eV at 0. HSE06 wasn't run in that cell, and its energies at those charges are given the same changes. Any other charge takes the change of the nearest one that was repeated.", "As the Fermi level rises through the gap, the defect's charge goes from +3 to +2, then +1, then 0. (+3/+2) lies 0.43 eV above the valence-band top and 1.80 eV below the conduction-band bottom. (+2/+1) lies 0.97 eV above the valence-band top and 1.26 eV below the conduction-band bottom. (+1/0) lies 1.91 eV above the valence-band top and 0.32 eV below the conduction-band bottom. No negative state was found to be stable in the gap.", "Counting from the valence-band top, the study from r²SCAN+rVV10's energies, in the same gap, has (+3/+2) at 0.48 eV; (+2/+1) at 0.98 eV; (+1/0) at 2.07 eV.", "At a charge of +3, with two unpaired electrons and 62% of the atoms' spin on one Re, it has 4 S at 2.23 Å, where Cd had 4 S at 2.53 Å. At a charge of +2, with one unpaired electron and 67% of the atoms' spin on one Re, it has 4 S at 2.26 Å, where Cd had 4 S at 2.53 Å. At a charge of +1, it has 4 S at 2.30 Å, where Cd had 4 S at 2.53 Å. At a charge of 0, with five unpaired electrons and 76% of the atoms' spin on one Re, it has 4 S at 2.47 Å, where Cd had 4 S at 2.53 Å.", "The defect's own relaxation in HSE06 gained 0.06 eV at +5, 0.03 eV at +4, 0.02 eV at +3, 0.01 eV at +2, 0.00 eV at +1, 0.01 eV at 0 and 0.01 eV at −1.", "At a charge of +2 the defect can capture an electron from the conduction-band bottom, which frees 1.26 eV. The atoms then move, by 2.2 amu^½ Å in mass-weighted distance, and give 0.29 eV to phonons, so the emission peaks at 0.97 eV. Of that relaxation, 0.11 eV is the correction for the cell's size, mostly for the ions' polarisation beyond it. The motion and its forces are only those within the cell. By the forces that set off that motion, the phonons' mean energy is 33 meV, and so the Huang–Rhys factor is 8.8. That makes the band 0.23 eV wide at half its height in the cold, and 0.30 eV at 300 K. The two states' parabolas cross 0.83 eV up, which is the classical barrier to capture without light. Any error in HSE06's gap passes into these energies. Stiff modes rule the phonons' mean energy, so the Huang–Rhys factor is a lower bound. This isn't the light of a transition within Re's own d or f shells, which wasn't calculated. This hybrid's light, as it's calculated here, wasn't checked against measurement.", "Where Re has a partly filled d or f shell, its levels are less sure, since its starting structures and spins come from semilocal functionals, and a hybrid too can misplace such a shell."], "on DD-RSH-CAM": ["Our DFT code then relaxed the perfect cell and twelve of the defect's structures in DD-RSH-CAM, on the same lattice but without dispersion forces. The perfect cell's atoms hardly moved. The valence-band top and the gap of 2.81 eV are DD-RSH-CAM's by our DFT code for the crystal's own cell, whose atoms were relaxed likewise, but on a k-mesh and with its symmetry kept. That hardly changed the gap. DD-RSH-CAM's share of exact exchange falls from 100% at short range to 18% at long range, which is the inverse of the crystal's electronic permittivity, and is half way between at 0.4 Å.", "At each structure's end our DFT code searched for a lower electronic state, with the net spin free. The atoms were held in that search, so it can miss a state that is lower only once they have moved. At a charge of −1 it found a state 0.30 eV lower, with a net moment of 4.0 μB, which isn't counted, since a carrier is in a band or a wide orbital there, which gains too much by exchange with itself in so small a cell.", "With r²SCAN+rVV10, VASP also relaxed the states that are stable or nearly so in a larger supercell, of 96 atoms whose images lie 13.5 Å apart, and corrected them likewise. That changed their energies by +0.04 eV at +3, +0.04 eV at +2, 0.00 eV at +1 and −0.01 eV at 0. DD-RSH-CAM wasn't run in that cell, and its energies at those charges are given the same changes. Any other charge takes the change of the nearest one that was repeated.", "As the Fermi level rises through the gap, the defect's charge goes from +3 to +2, then +1, then 0. (+3/+2) lies 0.71 eV above the valence-band top and 2.10 eV below the conduction-band bottom. (+2/+1) lies 1.25 eV above the valence-band top and 1.56 eV below the conduction-band bottom. (+1/0) lies 1.91 eV above the valence-band top and 0.90 eV below the conduction-band bottom. No negative state was found to be stable in the gap.", "Counting from the valence-band top, the study from r²SCAN+rVV10's energies, in HSE06's gap of 2.2 eV, has (+3/+2) at 0.48 eV; (+2/+1) at 0.98 eV; (+1/0) at 2.07 eV. That puts (+3/+2) 1.74 eV, (+2/+1) 1.25 eV and (+1/0) 0.16 eV below HSE06's conduction-band bottom.", "At a charge of +3, with two unpaired electrons and 66% of the atoms' spin on one Re, it has 4 S at 2.23 Å, where Cd had 4 S at 2.53 Å. At a charge of +2, with one unpaired electron and 71% of the atoms' spin on one Re, it has 4 S at 2.26 Å, where Cd had 4 S at 2.53 Å. At a charge of +1, it has 4 S at 2.30 Å, where Cd had 4 S at 2.53 Å. At a charge of 0, with five unpaired electrons and 79% of the atoms' spin on one Re, it has 4 S at 2.49 Å, where Cd had 4 S at 2.53 Å.", "The defect's own relaxation in DD-RSH-CAM gained 0.07 eV at +5, 0.05 eV at +4, 0.03 eV at +3, 0.01 eV at +2, 0.00 eV at +1, 0.02 eV at 0 and 0.01 eV at −1.", "At a charge of +2 the defect can capture an electron from the conduction-band bottom, which frees 1.56 eV. The atoms then move, by 2.1 amu^½ Å in mass-weighted distance, and give 0.32 eV to phonons, so the emission peaks at 1.24 eV. Of that relaxation, 0.11 eV is the correction for the cell's size, mostly for the ions' polarisation beyond it. The motion and its forces are only those within the cell. By the forces that set off that motion, the phonons' mean energy is 36 meV, and so the Huang–Rhys factor is 9.0. That makes the band 0.25 eV wide at half its height in the cold, and 0.32 eV at 300 K. The two states' parabolas cross 1.2 eV up, which is the classical barrier to capture without light. Any error in DD-RSH-CAM's gap passes into these energies. Stiff modes rule the phonons' mean energy, so the Huang–Rhys factor is a lower bound. This isn't the light of a transition within Re's own d or f shells, which wasn't calculated. This hybrid's light, as it's calculated here, wasn't checked against measurement.", "Where Re has a partly filled d or f shell, its levels are less sure, since its starting structures and spins come from semilocal functionals, and a hybrid too can misplace such a shell."]}, "run_times": ["HSE06 single point, with a search for lower states, in our DFT code, 2 runs (48 atoms): 119 to 574 s each on 8 vCPUs (Intel Xeon).", "HSE06 relaxation, with a search for lower states, in our DFT code, 12 runs (48 atoms): 376 to 3,110 s each on 8 vCPUs (AMD EPYC, Intel Xeon).", "HSE06 band edges of the host in our DFT code (4 atoms): 19 s on 16 vCPUs (Intel Xeon).", "HSE06 relaxation of the host's own cell in our DFT code (4 atoms): 7 s on 8 vCPUs (AMD EPYC).", "DD-RSH-CAM single point, with a search for lower states, in our DFT code, 2 runs (48 atoms): 212 to 458 s each on 8 vCPUs (AMD EPYC, Intel Xeon).", "DD-RSH-CAM relaxation, with a search for lower states, in our DFT code, 13 runs (48 atoms): 350 to 3,551 s each on 8 vCPUs (AMD EPYC, Intel Xeon).", "DD-RSH-CAM band edges of the host in our DFT code (4 atoms): 26 s on 16 vCPUs (Intel Xeon).", "DD-RSH-CAM relaxation of the host's own cell in our DFT code (4 atoms): 24 s on 8 vCPUs (Intel Xeon).", "HSE06 single point of a reference in our DFT code, 2 runs (2 atoms): 20 to 24 s each on 8 vCPUs (AMD EPYC).", "r²SCAN+rVV10 single point, with a search for lower states, in our DFT code, 5 runs (48 atoms): 77 to 549 s each on 8 vCPUs (AMD EPYC, Intel Xeon).", "r²SCAN+rVV10 single point of a reference in our DFT code, 2 runs (2 atoms): 4 to 6 s each on 8 vCPUs (AMD EPYC).", "G₀W₀ of the host in our DFT code (4 atoms): 7 s on 16 vCPUs (AMD EPYC).", "G₀W₀ of a doped supercell in our DFT code (48 atoms): 147 s on 16 vCPUs (AMD EPYC)."]}